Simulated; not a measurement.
{"material": "amorphous SiO₂/largely crystalline HfO₂ with an oxide layer of 50% Al and 50% Mg, at 3.6×10¹⁴ cations/cm²", "family": "thinner and thicker dipole layers between amorphous silica and largely crystalline hafnia", "design": {"dopant": "Mg", "codopant": "Al", "share": 50, "cations": 4}, "added_cations_1e14_per_cm2": {"Al": 1.81, "Mg": 1.81}, "method": "Learned potentials made this structure. NEP89 quenched the two films, and PET-MAD relaxed them, and then, with every mass set to 25 u, melted the middle of the stack at 5000 K, held it at 3200 K for 4.5 ps, cooled it to 1400 K in 9 ps and then to 100 K, and relaxed it. r²SCAN at 500 eV (PAW, Γ point, dipole correction) then relaxed it for up to 12 steps, towards 0.12 eV/Å. Atoms tagged 0 stayed where the potentials put them, and those tagged 2 moved as one body. The undoped stacks' and crystalline oxides' values were calculated beforehand in the DFT code, with the same PAW files. A threshold shift is the vacuum step of a blank, which is the same stack with a layer of HfO₂, less this stack's. The blank's layer has as many cations as this one. What HSE06 adds to the blank is taken from a blank with eight. No cell was tested for whether bonds still join the silica to the hafnia.", "check_against_measurements": "At this dose the method failed its check. With La, Al and Y, mean shifts from the blank were 0.165 V off, where predicting no shift gives 0.166, though the three came out in the measured order. From the stack with no layer, which wasn't the check's zero, they were 0.05 V off. The measured values were interpolated or scaled from other doses, and the other elements and quantities are unchecked at this one. Measured with Al alone, in other stacks: +40 mV for each 10¹⁴/cm² (Suarez-Segovia et al., IEEE Electron Device Letters), and +0.12 V for 0.56 nm of its oxide (Zheng et al., IEEE Transactions on Electron Devices, 2022). Measured with Mg alone, in other stacks: −0.2 V (Ritzenthaler et al., ICICDT 2015) and −0.5 V (Sato et al., VLSI Symposium 2008), both at unknown doses.", "limits": "There is no silicon channel, gate metal or fixed charge, and the layer was put at the interface by hand. The potentials have no explicit long-range electrostatics. PET-MAD's energies favour large dipoles more than r²SCAN's do, so it probably exaggerates differences between layers. The slab's free faces can set its gap. The melt's height is fixed by an assumed volume for each oxide, which the added thickness mostly repeats.", "note": "This is one small glass. Its step scatters from glass to glass by 0.6 to 1.2 V, depending on the layer, so only the mean of many is a prediction. A state's shares are as the DFT code divides it among the atoms, and another division would give other shares.", "zero_of_the_shifts": "The blank only adds HfO₂ to HfO₂, which should shift nothing, yet its vacuum step lies 0.21 ± 0.05 V from that of the stack with no layer, for an unknown cause. So the zero of these shifts is unsure by about that much, and those from the blank were mostly more negative than the measured ones. This layer's mean shift is negative from the blank and positive from the stack with no layer, so the calculation doesn't show which way it moves a threshold.", "threshold_shift_of_all_cells_V": {"mean": -0.054, "standard_error": 0.075, "cells": 126, "mean_from_the_stack_with_no_layer": 0.156}, "r2SCAN": {"vacuum_step_hafnia_less_silica_eV": -0.377, "slab_gap_eV": 4.311, "highest_filled_state_shares": {"Si": 0.0, "O": 0.96, "Hf": 0.04, "Mg": 0.0, "Al": 0.0}, "lowest_empty_state_shares": {"Si": 0.03, "O": 0.49, "Hf": 0.47, "Mg": 0.01, "Al": 0.0}, "threshold_shift_V": -0.69, "largest_force_left_eV_per_angstrom": 0.09, "dopants": {"Al": {"effective_coordination_number": 4.37, "oxygen_bond_angstrom": 1.799, "share_of_its_oxygens_on_Si": 0.62, "share_of_its_oxygens_on_Hf": 0.62}, "Mg": {"effective_coordination_number": 5.21, "oxygen_bond_angstrom": 2.112, "share_of_its_oxygens_on_Si": 0.67, "share_of_its_oxygens_on_Hf": 0.44}}, "Si_O_Si_bridges": 41, "oxygens_on_one_Si": 14, "O_O_bonds": 0}, "structure_from_the_learned_potentials": {"cell_angstrom": [10.5, 10.5, 27.0], "elements": "Si Si Si O O Si O Si O O O O O Si O Si O Si O O O Si O O Si O O O O O Si Si Si O Si Si O Si O O O O Si O Si O O O O O Si Si O O O Si Si O O O Si O O Si O O O O O O O O Hf O O O Hf O O O O O O O O O O O Hf Hf O O O O Hf O Hf Hf Hf Hf Hf O O O O Hf O Hf O Hf Hf O O O O Hf O O Hf O Hf Hf Hf O O Hf Hf O Hf Hf O O O O Hf O O O O O O O O O O Mg Al O Al Mg O O O", "tags": "100000100111101010100010000011111100110000011010001111111110111101101000122212212212222111111221112121211212122211211122211221112212212111221221111111111", "positions_angstrom": [[4.545, 5.802, 13.302], [4.351, 6.326, 8.784], [2.448, 8.462, 7.935], [2.838, 4.144, 6.095], [7.627, 9.33, 5.237], [5.653, 1.527, 7.684], [5.242, 0.566, 8.946], [7.677, 0.293, 5.932], [6.146, 0.677, 6.365], [7.719, 4.121, 11.743], [9.302, 6.154, 12.038], [3.975, 6.272, 10.321], [4.087, 6.058, 14.842], [7.079, 5.138, 6.038], [7.989, 9.85, 11.6], [1.261, 4.443, 6.345], [1.696, 4.351, 10.628], [0.442, 7.311, 6.286], [4.02, 8.83, 10.558], [1.574, 8.473, 6.552], [0.241, 3.421, 5.544], [9.214, 2.897, 5.86], [6.062, 5.386, 13.193], [8.537, 1.519, 5.201], [8.112, 7.9, 5.867], [5.745, 7.101, 8.626], [7.882, 7.853, 7.488], [10.353, 6.924, 7.737], [9.598, 4.217, 9.961], [0.023, 0.027, 11.696], [0.052, 7.682, 9.197], [9.296, 10.262, 10.716], [8.685, 5.144, 10.957], [0.38, 6.317, 9.951], [7.291, 6.694, 8.478], [4.309, 4.074, 6.774], [4.388, 7.299, 12.668], [6.503, 7.877, 14.636], [3.362, 9.729, 8.283], [4.557, 2.524, 7.086], [8.149, 4.062, 5.476], [8.451, 0.153, 7.35], [8.473, 1.536, 8.218], [9.484, 8.68, 9.95], [4.046, 10.24, 9.674], [7.405, 5.312, 7.629], [1.406, 8.539, 9.167], [3.285, 7.091, 7.849], [7.002, 2.208, 8.288], [9.685, 7.836, 5.433], [3.536, 7.484, 11.317], [7.229, 4.254, 13.313], [7.894, 6.36, 9.978], [1.038, 4.791, 13.237], [5.934, 0.562, 15.642], [4.724, 10.33, 14.844], [3.304, 0.714, 12.427], [9.052, 0.967, 9.644], [2.074, 6.852, 11.775], [4.376, 4.826, 8.208], [2.034, 5.2, 11.989], [3.512, 4.784, 12.584], [2.668, 2.112, 12.892], [0.573, 4.762, 9.508], [0.984, 4.418, 7.965], [3.553, 0.779, 10.815], [4.667, 0.48, 13.37], [9.368, 2.627, 7.458], [8.417, 4.767, 14.312], [7.318, 6.586, 5.303], [1.026, 5.926, 5.707], [5.529, 4.662, 5.848], [2.926, 7.876, 15.369], [3.798, 6.494, 19.976], [6.285, 1.248, 21.736], [3.798, 9.994, 19.978], [3.195, 10.085, 17.86], [6.328, 6.495, 19.779], [1.08, 6.49, 19.8], [8.158, 2.571, 16.036], [6.284, 4.746, 21.733], [3.486, 1.241, 21.796], [4.93, 0.717, 18.111], [8.725, 8.242, 21.799], [1.04, 4.741, 21.756], [6.285, 8.251, 21.729], [9.054, 2.988, 19.984], [6.448, 6.649, 15.645], [6.497, 9.983, 17.701], [0.592, 9.866, 13.574], [4.996, 8.494, 18.031], [10.321, 4.748, 18.053], [3.368, 10.118, 15.725], [6.327, 10.001, 19.775], [2.337, 6.492, 21.379], [7.626, 8.89, 15.222], [0.944, 6.436, 17.675], [9.01, 4.506, 16.252], [10.172, 1.239, 20.279], [9.698, 1.189, 16.111], [7.578, 9.993, 21.364], [2.064, 6.116, 16.025], [1.082, 9.993, 19.798], [4.969, 5.098, 17.901], [0.554, 1.303, 14.376], [2.336, 2.99, 21.379], [5.032, 8.678, 14.819], [10.169, 4.739, 20.282], [7.725, 5.053, 17.561], [7.578, 6.492, 21.366], [2.337, 9.992, 21.38], [9.054, 9.99, 19.982], [7.558, 8.176, 17.829], [10.32, 8.067, 18.184], [6.329, 2.991, 19.776], [1.309, 2.944, 17.745], [2.869, 3.177, 15.754], [8.356, 10.487, 17.132], [7.577, 2.989, 21.365], [3.485, 8.242, 21.795], [4.916, 4.744, 20.26], [3.587, 4.844, 16.514], [6.463, 6.47, 17.674], [1.082, 2.986, 19.797], [3.8, 2.993, 19.98], [9.189, 8.528, 16.615], [1.565, 3.005, 14.239], [2.339, 4.723, 18.036], [4.915, 8.246, 20.258], [4.917, 1.244, 20.259], [9.54, 8.543, 13.303], [1.041, 8.243, 21.756], [8.724, 4.739, 21.797], [9.865, 6.561, 15.995], [10.17, 8.242, 20.281], [1.402, 8.011, 14.241], [10.427, 9.786, 15.674], [0.226, 3.255, 15.936], [1.041, 1.243, 21.756], [8.727, 1.238, 21.798], [10.267, 1.606, 17.993], [9.055, 6.491, 19.987], [3.484, 4.743, 21.794], [2.449, 9.916, 12.83], [2.343, 8.265, 17.262], [8.321, 7.797, 11.61], [8.073, 9.569, 13.449], [6.506, 2.924, 13.826], [7.122, 1.717, 14.872], [10.288, 6.64, 13.783], [8.337, 0.653, 14.187], [6.948, 8.061, 13.093], [2.346, 1.29, 17.799]]}, "structure_after_r2SCAN": {"cell_angstrom": [10.5, 10.5, 27.0], "elements": "Si Si Si O O Si O Si O O O O O Si O Si O Si O O O Si O O Si O O O O O Si Si Si O Si Si O Si O O O O Si O Si O O O O O Si Si O O O Si Si O O O Si O O Si O O O O O O O O Hf O O O Hf O O O O O O O O O O O Hf Hf O O O O Hf O Hf Hf Hf Hf Hf O O O O Hf O Hf O Hf Hf O O O O Hf O O Hf O Hf Hf Hf O O Hf Hf O Hf Hf O O O O Hf O O O O O O O O O O Mg Al O Al Mg O O O", "tags": "100000100111101010100010000011111100110000011010001111111110111101101000122212212212222111111221112121211212122211211122211221112212212111221221111111111", "positions_angstrom": [[4.496, 5.829, 13.261], [4.351, 6.326, 8.784], [2.448, 8.462, 7.935], [2.838, 4.144, 6.095], [7.627, 9.33, 5.237], [5.653, 1.527, 7.684], [5.254, 0.56, 8.938], [7.677, 0.293, 5.932], [6.146, 0.677, 6.365], [7.678, 4.116, 11.668], [9.253, 6.168, 12.015], [3.99, 6.305, 10.322], [4.073, 6.066, 14.806], [7.079, 5.138, 6.038], [7.953, 9.879, 11.504], [1.261, 4.443, 6.345], [1.705, 4.378, 10.583], [0.442, 7.311, 6.286], [4.039, 8.869, 10.557], [1.574, 8.473, 6.552], [0.241, 3.421, 5.544], [9.214, 2.897, 5.86], [6.008, 5.439, 13.042], [8.537, 1.519, 5.201], [8.112, 7.9, 5.867], [5.745, 7.101, 8.626], [7.882, 7.853, 7.488], [10.353, 6.924, 7.737], [9.588, 4.205, 9.951], [0.006, 0.04, 11.64], [0.046, 7.682, 9.193], [9.283, 10.272, 10.667], [8.668, 5.148, 10.932], [0.322, 6.311, 9.947], [7.291, 6.694, 8.478], [4.309, 4.074, 6.774], [4.305, 7.34, 12.675], [6.431, 7.948, 14.508], [3.362, 9.729, 8.283], [4.557, 2.524, 7.086], [8.149, 4.062, 5.476], [8.451, 0.153, 7.35], [8.473, 1.536, 8.218], [9.476, 8.697, 9.899], [4.038, 10.26, 9.66], [7.405, 5.312, 7.629], [1.418, 8.511, 9.174], [3.285, 7.091, 7.849], [7.002, 2.208, 8.288], [9.685, 7.836, 5.433], [3.512, 7.528, 11.292], [7.145, 4.285, 13.216], [7.902, 6.366, 9.954], [0.959, 4.85, 13.148], [5.83, 0.626, 15.522], [4.63, 10.384, 14.727], [3.223, 0.774, 12.345], [9.074, 0.998, 9.622], [2.035, 6.901, 11.693], [4.376, 4.826, 8.208], [1.992, 5.251, 11.938], [3.451, 4.825, 12.55], [2.576, 2.168, 12.798], [0.552, 4.762, 9.498], [0.984, 4.418, 7.965], [3.468, 0.825, 10.729], [4.601, 0.537, 13.251], [9.368, 2.627, 7.458], [8.318, 4.79, 14.221], [7.318, 6.586, 5.303], [1.026, 5.926, 5.707], [5.529, 4.662, 5.848], [2.876, 7.897, 15.274], [3.681, 6.562, 19.83], [6.168, 1.316, 21.589], [3.681, 10.062, 19.832], [3.066, 10.148, 17.734], [6.21, 6.562, 19.632], [0.963, 6.558, 19.654], [8.037, 2.624, 15.922], [6.167, 4.814, 21.587], [3.369, 1.308, 21.65], [4.8, 0.781, 17.963], [8.608, 8.31, 21.653], [0.923, 4.809, 21.61], [6.168, 8.319, 21.582], [8.938, 3.055, 19.838], [6.416, 6.713, 15.504], [6.382, 10.038, 17.572], [0.536, 9.893, 13.517], [4.889, 8.554, 17.868], [10.208, 4.809, 17.91], [3.271, 10.159, 15.597], [6.21, 10.069, 19.628], [2.22, 6.559, 21.233], [7.539, 8.975, 15.084], [0.855, 6.496, 17.536], [8.896, 4.547, 16.158], [10.055, 1.307, 20.133], [9.578, 1.234, 15.991], [7.461, 10.06, 21.217], [1.993, 6.14, 15.897], [0.965, 10.06, 19.652], [4.864, 5.166, 17.779], [0.457, 1.34, 14.269], [2.22, 3.058, 21.233], [4.965, 8.742, 14.713], [10.052, 4.807, 20.135], [7.617, 5.116, 17.46], [7.461, 6.56, 21.22], [2.22, 10.059, 21.234], [8.937, 10.058, 19.836], [7.455, 8.232, 17.7], [10.218, 8.12, 18.043], [6.212, 3.058, 19.63], [1.185, 2.999, 17.614], [2.756, 3.198, 15.633], [8.243, 10.538, 17.005], [7.46, 3.056, 21.219], [3.368, 8.309, 21.649], [4.799, 4.812, 20.114], [3.481, 4.844, 16.418], [6.356, 6.531, 17.537], [0.965, 3.054, 19.651], [3.683, 3.061, 19.834], [9.079, 8.564, 16.494], [1.445, 3.045, 14.137], [2.228, 4.767, 17.92], [4.798, 8.313, 20.111], [4.8, 1.312, 20.113], [9.468, 8.587, 13.224], [0.924, 8.311, 21.61], [8.607, 4.806, 21.651], [9.774, 6.608, 15.854], [10.054, 8.31, 20.135], [1.346, 8.041, 14.159], [10.324, 9.834, 15.575], [0.107, 3.303, 15.806], [0.924, 1.311, 21.61], [8.61, 1.306, 21.652], [10.143, 1.67, 17.87], [8.938, 6.559, 19.841], [3.367, 4.811, 21.648], [2.393, 9.963, 12.759], [2.24, 8.298, 17.141], [8.28, 7.813, 11.566], [7.999, 9.63, 13.342], [6.379, 2.976, 13.72], [7.015, 1.77, 14.753], [10.227, 6.678, 13.734], [8.233, 0.724, 14.057], [6.866, 8.12, 12.963], [2.211, 1.342, 17.647]]}, "run_times": ["melt and quench of 2 cells with the learned potential PET-MAD, 64 runs (153 atoms): 1,910 to 5,342 s each on 4 vCPUs (AMD EPYC, Intel Xeon).", "r²SCAN relaxation, 128 runs (153 atoms): 105 to 599 s each on 16 vCPUs (AMD EPYC, Intel Xeon).", "HSE06 single point, 3 runs (153 atoms): 315 to 392 s each on 16 vCPUs (AMD EPYC)."]}